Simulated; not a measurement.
{"step": "MoOI2* → MoOI* + I*", "face": "Mo(110)", "about": "Part of a network of reactions for the thermal atomic layer deposition of Mo on itself. The slab was cut from the crystal at rev-vdW-DF2's lattice (a = 3.149 Å), and is 6.7 Å thick, with its lowest 50% of atoms held. In rev-vdW-DF2's tests of this slab with Cl, CO and an adatom, a finer k-mesh than the energies' moved an energy of adsorption by up to 0.03 eV (1.5%), a wider cell (where the site was the same) by 0.02 eV (0.8%), and more held layers by 0.02 eV (0.9%), where the percentages are of those energies' mean size. ", "method": "Plane-wave PAW DFT in our DFT code. rev-vdW-DF2 made the structures and vibrations, from starts that learned potentials proposed, and r²SCAN+rVV10, optB88-vdW and RPBE are single points on those structures. optB88-vdW is close kin to rev-vdW-DF2, so their agreement shows little, and RPBE has no dispersion, so it binds large fragments too weakly. A star marks what is adsorbed. Each fragment is alone in its cell on a clean face, where a film that grows is crowded and rough. Energies are electronic, with no zero-point energy unless they say so. The slab is Mo64, with its lowest 32 atoms held, in a cell of 1.12 nm² by 22.5 Å, with a dipole correction. Its k-mesh is 2×2 shifted for structures and 3×3 for energies, which are extrapolated from a Gaussian smearing of 0.2 eV. Each energy had a search for lower electronic states. rev-vdW-DF2's also tested for a magnet, and the other methods have spin only where it found one. Wavenumbers are with the slab held still, so by the reduced mass the stretch of a bond to one of its atoms is too low, by up to about half where that atom is much the lighter. Reactants and products are each at their lowest found, and apart, from runs that aren't among those timed here. Atoms count as bonded within 1.22 times the sum of their covalent radii plus 0.1 Å, and hollows of different stacking aren't told apart.", "search": "The learned potential PET-MAD began 18 scans and 40 guesses with the bonds half made, and refined the lowest, which it also tried at 24 other places. Another learned potential climbed from 32 copies of the lowest tops. DFT tried 3 of the lowest paths, and a lower one may exist. Moves between sites and conformers are taken to be faster than the step. One calculator jumped between all these structures, which is the likely cause of any warning on its trajectory's energy.", "known_errors": ["Against 15 barriers of small molecules on Ru, Rh, Ir and NiAl, derived from measurements (three are those of functionals that match molecular beams, one of them RPBE), the mean absolute error was 0.41 eV (46% of the mean size) in rev-vdW-DF2, 0.50 (55%) in r²SCAN+rVV10, 0.35 (39%) in optB88-vdW and 0.16 (18%) in RPBE. On average rev-vdW-DF2 put the 7 from the gas 0.56 eV (77%) too low, the 5 splittings on the surface 0.29 eV (31%) too low and the 3 recombinations 0.28 eV (22%) too high. In rev-vdW-DF2, 29 differences between them of over 0.2 eV (0.87 on average) were 58% off, and 86% had the right sign. So rev-vdW-DF2 missed our pass mark (0.2 eV and 25%, with differences under 50% off and 85% right in sign). RPBE met it. Trends between faces are barely tested. No measured case had a halogen, a precursor or a large ligand, or was on Mo or a silicide.", "In all 26 whole reactions that were checked against tabulated enthalpies (of metal halides, carbonyls and RuO₄), all four methods put the way from the gaseous precursor to the film too far uphill, by a mean 1.6 to 1.9 eV a molecule (47% to 57% of the mean size). Their spread doesn't show this error, and how it's shared among the steps is unknown.", "A random 162 steps were searched again on PET-MAD alone, about three times as hard and from another seed. In rev-vdW-DF2 its top was over 0.1 eV lower (about 14% of a typical barrier) in 24, and that much higher in 11. Only 10 of the lower ones were converged saddles that lead to the products, and those were at most 0.5 eV lower.", "As a test of the program alone, VASP made r²SCAN+rVV10 single points on the same structures for 1099 steps of smaller fragments without spin. Its barriers differed from our DFT code's by a mean 0.004 eV (0.6% of their mean size), and by at most 0.03."], "outcome": "The top is a saddle that was converged on DFT's forces, with a negative curvature along its mode. DFT relaxations from its two sides gave the structures before and after it. Those could stop at 0.05 eV/Å, so either may be a shelf and no true minimum.", "top_above_the_reactants_eV": {"rev-vdW-DF2": 0.02, "r²SCAN+rVV10": 0.04, "optB88-vdW": -0.01, "RPBE": -0.02, "range": "0.06 eV, of values near zero (0.05 eV without RPBE)"}, "reaction_energy_eV": {"rev-vdW-DF2": -0.49, "r²SCAN+rVV10": -0.52, "optB88-vdW": -0.47, "RPBE": -0.55, "range": "0.08 eV, 16% of their mean size (0.05 eV without RPBE)", "signs": "agree"}, "rates": {"about": "By transition-state theory, at kT/h over the highest in free energy of the top and the two sides, with no tunnelling, diffusion or count of equivalent paths. Where two fragments meet, a constant is per site, and is to be multiplied by both coverages. The adsorbate's atoms vibrate harmonically on a rigid slab, with imaginary modes and those under 50 cm⁻¹ raised to that, which understates the entropy of what is loosely bound.", "°C": [200, 300, 400], "forward": {"rev-vdW-DF2_zero_point_change_to_the_top_eV": 0.0, "rev-vdW-DF2_prefactor_over_the_top_at_300_°C_per_s": "1.3e+12", "log10_rate_constant_per_s": {"rev-vdW-DF2": [11.9, 12.0, 12.0], "r²SCAN+rVV10": [11.7, 11.7, 11.8], "optB88-vdW": [12.2, 12.2, 12.2], "RPBE": [12.3, 12.3, 12.3], "range": [0.6, 0.6, 0.5], "range_without_RPBE": [0.5, 0.5, 0.4]}}, "backward": {"rev-vdW-DF2_zero_point_change_to_the_top_eV": -0.01, "rev-vdW-DF2_prefactor_over_the_top_at_300_°C_per_s": "1.7e+12", "log10_rate_constant_per_s": {"rev-vdW-DF2": [6.9, 7.8, 8.5], "r²SCAN+rVV10": [6.3, 7.3, 8.1], "optB88-vdW": [7.3, 8.2, 8.8], "RPBE": [6.6, 7.6, 8.3], "range": [1.0, 0.9, 0.7], "range_without_RPBE": [1.0, 0.9, 0.7]}}}, "in_rev-vdW-DF2": {"apart": {"MoOI2*": "Mo to 4 Mo; I to 3 Mo (×2); O to 3 Mo", "MoOI*": "Mo to 4 Mo; I to 3 Mo; O to 3 Mo", "I*": "I to 3 Mo"}, "along_the_path": {"before": {"eV_against_the_top_on_the_structures_mesh": -0.03, "parting_Mo1–I2_Å": 3.26, "bonded": "Mo to 4 Mo; I to 3 Mo (×2); O to 3 Mo"}, "top": {"eV_against_the_top_on_the_structures_mesh": 0.0, "parting_Mo1–I2_Å": 3.69, "bonded": "Mo to 4 Mo; I to 3 Mo; I to 2 Mo; O to 3 Mo"}, "after": {"eV_against_the_top_on_the_structures_mesh": -0.3, "parting_Mo1–I2_Å": 4.79, "bonded": "Mo to 4 Mo; I to 3 Mo; I to 2 Mo; O to 3 Mo"}}, "at_the_top": {"bonds_to_the_slab_Å": {"Mo1–Mo(s)": [2.35, 2.44, 2.84, 3.31], "I2–Mo(s)": [2.81, 2.83, 3.39], "I3–Mo(s)": [2.85, 2.9], "O4–Mo(s)": [2.08, 2.16, 2.18]}, "own_bonds_Å": {"Mo1–I3": 2.8, "Mo1–O4": 2.17}, "bader_charge_e": -1.56, "bader_charges_e": {"Mo1": 0.41, "I2": -0.41, "I3": -0.42, "O4": -1.13}, "work_function_eV": {"clean": 4.84, "with_it": 4.33}, "d_band_centre_of_the_bonded_atoms_when_clean_eV": -0.21, "largest_move_of_a_slab_atom_Å": 0.2, "wavenumbers_cm-1": "34i 44 66 69 104 115 128 158 233 310 384 407", "structure_Å": "Mo1 0.00 0.00 1.87; I2 0.30 3.63 2.46; I3 -2.71 -0.08 2.57; O4 2.09 -0.35 1.40; Mo(s) -1.85 -1.31 0.15; Mo(s) 0.79 -1.40 0.03; Mo(s) -0.23 1.38 -0.03; Mo(s) 2.53 1.23 0.11; Mo(s) -1.14 3.94 0.07; Mo(s) 1.72 3.81 0.01; Mo(s) -3.00 1.34 0.06; Mo(s) 3.52 -1.35 0.08"}}, "run_times": ["a search for a fragment's poses with the learned potential PET-MAD (68 atoms): 349 s on 16 vCPUs (AMD EPYC).", "a search for a step's saddles with the learned potential PET-MAD (68 atoms): 430 s on 16 vCPUs (AMD EPYC).", "rev-vdW-DF2 search for a saddle and its ends in our DFT code, with the learned potential PET-MAD choosing the steps (68 atoms): 1,095 s on 16 vCPUs (AMD EPYC).", "rev-vdW-DF2 relaxation of a slab in our DFT code (64 atoms): 29 s on 16 vCPUs (AMD EPYC).", "rev-vdW-DF2 single point on a slab in our DFT code, with a search for lower electronic states, 3 runs (64 to 68 atoms): 19 to 408 s each on 16 vCPUs (AMD EPYC).", "r²SCAN+rVV10 single point on a slab in our DFT code, with a search for lower electronic states, 2 runs (64 to 68 atoms): 123 to 156 s each on 16 vCPUs (AMD EPYC).", "optB88-vdW single point on a slab in our DFT code, with a search for lower electronic states, 2 runs (64 to 68 atoms): 37 to 75 s each on 16 vCPUs (AMD EPYC).", "RPBE single point on a slab in our DFT code, with a search for lower electronic states, 2 runs (64 to 68 atoms): 32 to 58 s each on 16 vCPUs (AMD EPYC).", "searches for saddles and their ends with a learned potential, and not DFT (68 atoms): 22 s on one shared H100.", "rev-vdW-DF2 force constants of an adsorbate by finite differences in our DFT code (68 atoms): 310 s on 16 vCPUs (AMD EPYC)."]}